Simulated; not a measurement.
{"formula": "Ta3CrB8", "space_group": "P6/mmm", "property": "orbital make-up of the electronic states", "method": {"name": "r²SCAN, with Löwdin's projections of the states", "program": "our DFT code", "known_error": "In our tests on 61 crystals, our DFT code and VASP agreed within 0.05 eV on a centre and 1 point on a share nine times in ten, but another choice of orbitals often changes a share by 10 to 60% of itself, and typically moves a centre by 0.1 eV, or by 0.3 for an early metal's d and 0.7 for a metal's p."}, "notes": ["Our DFT code projects the states on free atoms' orbitals, made orthogonal by Löwdin's method, and our own script averages over energy, so counts and shares are approximate.", "A shell's centre is the mean energy of the middle 80% of its filled states, over all its element's atoms, and its marks are the means around their 10% and 90% points. Its count includes its share of the bonds, so a formally empty shell has one too.", "Energies are from the Fermi level, and states are counted down to −17 eV. A shell may have gaps between its marks, so its centre is a mean and needn't be a level. Weight in a distant band can pull a mark far out, and the centre too.", "Densities of states are of both spins, and are converged to about 5%, except beside narrow peaks and in dips. Those at the Fermi level are averaged over about 0.1 eV, so beside a steep edge they take in its tail.", "The rest of the states lies in shells that aren't named, such as most elements' outer s, or in no orbital, as between the atoms. Most metals' empty p shells aren't projected on, so their neighbours' counts and shares take in part of that weight.", "These states are calculated without spin–orbit coupling, which would split Ta 5d.", "The remaining notes are on the crystal's structure and ground state.", "r²SCAN puts the magnetic metals Cr, Fe and Co too low in energy beside many of their compounds, so one that has been made can seem unstable, most of all where that element is among its competing phases.", "r²SCAN can give a metal moments that are too large, or that the real one lacks, and can choose the wrong order."], "caution": "The crystal's structure or ground state is in some doubt; see the notes after the results.", "values": {"filled_shells": {"Ta 5d": {"electrons_per_atom": 3.9, "centre_eV": -5.03, "lower_mark_eV": -10.7, "upper_mark_eV": -1.0}, "Cr 3d": {"electrons_per_atom": 5.0, "centre_eV": -2.72, "lower_mark_eV": -7.0, "upper_mark_eV": -0.6}, "B 2p": {"electrons_per_atom": 2.5, "centre_eV": -6.56, "lower_mark_eV": -11.4, "upper_mark_eV": -3.2}}, "states_at_the_fermi_level_per_eV_per_atom": 0.22, "mean_states_per_eV_per_atom_in_ranges_from_the_fermi_level": {"−1.5 to 0 eV": 0.26, "−0.3 to 0 eV": 0.22, "0 to 0.3 eV": 0.26, "0 to 1.5 eV": 0.34}, "shares_at_the_fermi_level_percent": {"Ta 5d": 54, "B 2p": 25, "Cr 3d": 17, "the rest": 4}, "states_at_the_fermi_level_per_eV_per_atom_of_its_element": {"Ta 5d": 0.49, "Cr 3d": 0.45, "B 2p": 0.085}}, "structure": {"cell": {"a": 3.072, "c": 12.985}, "sites": [["Ta", "1a", 0, 0, 0], ["Ta", "2e", 0, 0, 0.2532], ["Cr", "1b", 0, 0, 0.5], ["B", "4h", "1/3", "2/3", 0.1275], ["B", "4h", "1/3", "2/3", 0.3832]], "relaxed_in": "r²SCAN", "starting_structure": "a calculated one, made by putting other elements into a structure from the Materials Project or the Crystallography Open Database and relaxing it with the learned potential PET-OMat"}, "ground_state": {"method": "r²SCAN", "program": "our DFT code", "energy_above_hull_meV_per_atom": 48, "magnetic_order": "antiferromagnetic", "kind_of_order_is_decided_in_this_method": false}, "notes_on_the_results": {"notes": ["Within 1.5 eV of the Fermi level the density of states, per eV and atom and averaged over about 0.1 eV, is highest (0.41) at +0.95 eV. Within 1.5 eV of the Fermi level it is lowest (0.19) at −1.35 eV.", "The remaining notes are on the crystal's structure and ground state.", "The magnetic order is undecided, since the lowest states are too close to rank with confidence."]}, "run_times": {"this_property": ["Our DFT code, r²SCAN single point with density of states (24 atoms, 507 k-points, 1,875-point k-mesh for the density of states, spin-polarised): 41 s on 16 vCPUs (AMD EPYC)."]}}